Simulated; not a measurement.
{"formula": "CsK2Sb", "space_group": "Fm-3m", "property": "lattice thermal conductivity", "of": {"temperature_K": 300}, "method": {"name": "the phonons' Boltzmann equation with three-phonon, four-phonon and isotope scattering, and wave-like tunnelling between branches, on forces from r²SCAN+rVV10", "program": "The DFT code, phono3py 4.13 and FourPhonon 1.3, with our own scripts for the force constants", "known_error": "In our test of r²SCAN near 300 K on 7 crystals with such strongly damped phonons, it was typically a factor of 1.4 from the measured value, and mostly too low."}, "notes": ["The crystal is taken as perfectly ordered, and any mixing of its elements on one kind of site, as in a solid solution, would usually lower the conductivity, and greatly if their masses differ widely.", "The conductivity is a mean over directions, for the perfect lattice as it is at 0 K, whether or not that survives to this temperature.", "The force constants were fitted to the forces in 72 randomly displaced supercells, with Born charges found by perturbation theory with r²SCAN.", "The strongest bonds set the cubic forces' share, which says little of a loosely held atom.", "The carriers' medians are weighted by the heat that each mode carries, and that of the free path needn't be the product of the other two. These medians follow whichever modes still carry the heat, so more scattering can raise them.", "Branches are counted from the lowest at each wavevector.", "The phonons' mesh has 3,375 wavevectors, and a listed mode's share of the heat is that of all its equivalent wavevectors together. The modes nearest Γ also stand for the longer waves that the mesh misses, so their shares, and those of the lowest frequencies, depend on the mesh. The four-phonon rates are sampled at random, so the lifetime and share of a mode that is scattered mostly that way can be far off.", "Tunnelling between branches is in the conductivity, and is left out of the shares of the heat and of the medians.", "The grains' walls are taken to scatter every phonon.", "Wavevectors q are in the reciprocal axes of the conventional cell.", "The values leave out spin–orbit coupling.", "The remaining notes are on the crystal's structure and ground state.", "The gap in r²SCAN+rVV10 is typically 20 to 30% too narrow, by our tests.", "With spin–orbit coupling a gap in r²SCAN+rVV10 is usually too narrow, so it needn't be nearer the real one than the gap without."], "caution": "Some of these results are doubtful; see the notes after them.", "structure": {"cell": {"a": 8.547}, "sites": [["Cs", "4a", 0, 0, 0], ["K", "8c", 0.25, 0.25, 0.25], ["Sb", "4b", 0.5, 0.5, 0.5]], "relaxed_in": "r²SCAN+rVV10", "starting_structure": "a calculated one from the Materials Project"}, "values": {"conductivity_W_per_m_K": 0.54, "isotopically_pure_conductivity_W_per_m_K": 0.54, "conductivity_in_100_nm_grains_W_per_m_K": 0.45, "frequency_below_which_heat_is_carried_in_100_nm_grains_cm-1": {"50%": 35, "90%": 107}, "percent_of_heat_by_the_lowest_three_branches_in_100_nm_grains": 57, "lattice_thermal_diffusivity_mm2_per_s": 0.51, "isochoric_heat_capacity_MJ_per_m3_K": 1.05, "heat_carriers": {"median_free_path_nm": 7.3, "median_speed_km_per_s": 1.3, "median_lifetime_ps": 4.1, "percent_of_heat_capacity_that_carries_half_the_heat": 1.3}, "frequency_below_which_heat_is_carried_cm-1": {"50%": 27, "90%": 105}, "percent_of_heat_by_frequency_cm-1": {"0 to 20": 35, "20 to 40": 26, "40 to 60": 8, "60 to 80": 10, "80 to 100": 6, "100 to 120": 15, "over 120": 1}, "percent_of_heat_by_branch": {"1": 20, "2": 17, "3": 28, "4": 4, "5": 7, "6": 4, "7 to 12": 21}, "modes_that_carry_the_most_heat": [{"branch": 3, "at": "q = (1/15, 1/15, 1/15)", "equivalent_wavevectors": 8, "frequency_cm-1": 14, "speed_km_per_s": 3.0, "lifetime_ps": 26, "percent_of_heat": 5.9}, {"branch": 3, "at": "q = (2/15, 0, 0)", "equivalent_wavevectors": 6, "frequency_cm-1": 14, "speed_km_per_s": 2.6, "lifetime_ps": 39, "percent_of_heat": 4.7}, {"branch": 1, "at": "q = (1/15, 1/15, 1/15)", "equivalent_wavevectors": 8, "frequency_cm-1": 7, "speed_km_per_s": 1.6, "lifetime_ps": 62, "percent_of_heat": 3.9}, {"branch": 2, "at": "q = (1/15, 1/15, 1/15)", "equivalent_wavevectors": 8, "frequency_cm-1": 7, "speed_km_per_s": 1.6, "lifetime_ps": 62, "percent_of_heat": 3.9}, {"branch": 3, "at": "q = (1/5, 1/15, 1/15)", "equivalent_wavevectors": 24, "frequency_cm-1": 25, "speed_km_per_s": 2.7, "lifetime_ps": 9.2, "percent_of_heat": 3.5}, {"branch": 1, "at": "q = (1/5, 1/15, 1/15)", "equivalent_wavevectors": 24, "frequency_cm-1": 14, "speed_km_per_s": 1.7, "lifetime_ps": 18, "percent_of_heat": 2.7}, {"branch": 3, "at": "q = (2/15, 2/15, 0)", "equivalent_wavevectors": 12, "frequency_cm-1": 22, "speed_km_per_s": 2.8, "lifetime_ps": 12, "percent_of_heat": 2.6}, {"branch": 2, "at": "q = (1/5, 1/15, 1/15)", "equivalent_wavevectors": 24, "frequency_cm-1": 16, "speed_km_per_s": 1.8, "lifetime_ps": 12, "percent_of_heat": 2.1}], "heat_capacity_weighted_anharmonic_linewidth_percent_of_frequency": 7.2, "cubic_forces_at_classical_thermal_displacements_percent_of_harmonic": 23, "four_phonon_percent_of_heat_carrying_phonons_scattering": 20, "tunnelling_percent_of_conductivity": 15}, "ground_state": {"method": "r²SCAN+rVV10", "program": "dft", "energy_above_hull_meV_per_atom": 0, "magnetic_order": "none"}, "notes_on_the_results": {"notes": ["The conductivity would be 24% higher without four-phonon scattering, and unchanged in the relaxation-time approximation.", "Our own correction for the longest sound waves, which phono3py's mesh samples poorly, gives 9% of the conductivity.", "Tunnelling isn't calculated again for the mean values without four-phonon scattering, with one isotope of each element and in grains, but is held at 0.08 W/(m K).", "By the fitted force constants, the lowest optical mode at Γ is 55 cm⁻¹, with 55% of its kinetic energy on Cs and 43% on Sb; and the lowest mode of the waves that double the cell, at X, is 23 cm⁻¹, moving the atoms mostly across the wavevector, with 81% of its kinetic energy on Cs and 13% on K. Under 40 cm⁻¹ the fit can be off by tens of cm⁻¹, and can hide a weak instability.", "At 300 K its phonons are strongly damped. Heat then also shifts their frequencies, which is left out, and can change the value by a third or more.", "A separate calculation of its harmonic spectrum, by frozen waves, found no imaginary mode at its own wavevectors."]}, "run_times": {"this_property": ["Drawing of randomly displaced supercells: 1 s on 4 vCPUs (AMD EPYC).", "r²SCAN+rVV10 single point, 44 runs: from 10 s (28 atoms, 6 k-points) to 71 s (32 atoms, 24 k-points) on 16 vCPUs, summing to 11 min.", "r²SCAN+rVV10 single point, 32 runs: from 12 s (16 atoms, 9 k-points) to 24 s (24 atoms, 2×2×2 k-mesh) on 4 vCPUs (AMD EPYC), summing to 9.8 min.", "r²SCAN DFPT permittivity and Born charges with their ground state (4 atoms, 5×5×5 k-mesh, further k-points of its own for the field's response): 33 s on 4 vCPUs (AMD EPYC).", "phono3py and FourPhonon, phonon Boltzmann transport with three-phonon scattering and randomly sampled four-phonon processes, after a fit of force constants to given forces (4 atoms, 3,375 three-phonon q-points): 72 s on 16 vCPUs (Intel Xeon).", "Together these used 3.9 vCPU-hours."]}}